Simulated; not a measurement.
{"formula": "Y6Rh5Pd", "space_group": "Cmmm", "property": "relaxed structure and formation energy", "method": {"name": "r²SCAN", "program": "dft", "known_error": "On alloys and other crystals with few anions or none in our tests, it missed measured formation enthalpies by 0.05 eV per atom and volumes by 1.5% on average. Its competing phases and elements may have used any of our builds. Put on one zero, their energies agreed within 0.13 meV per atom in nine of ten, but about one magnetic run in fifty ended in another state."}, "notes": ["A learned potential took the relaxation's first steps, and DFT finished it. No distortion of lower symmetry was looked for, except any that an order of spins or orbitals brings, so the crystal may be unstable against one.", "The hull is built from a list of measured and predicted phases of these elements, in the same method. Most of those were relaxed by a learned potential and then loosely by DFT, which in a few left the potential's cell as it was.", "In our tests the cohesive energies of 22 transition metals missed by 0.4 eV per atom on average, and a compound carries its elements' errors in proportion.", "The states at the Fermi level are averaged over about 0.1 eV.", "A label such as Y1 counts that element's sites, in the structure's order.", "The formation energy is relative to hcp Y (ferromagnetic in r²SCAN, unlike the real metal; the moments lower that metal by about 40 meV per Y atom), fcc Rh and fcc Pd (ferromagnetic in r²SCAN, unlike the real metal; the moments lower that metal by about 10 meV per Pd atom).", "Our list of phases has no other structure of this formula, so none was compared."], "values": {"formation_energy_eV_per_atom": -0.875, "energy_above_hull_meV_per_atom": 7, "cohesive_energy_eV_per_atom": 5.54, "band_gap_eV": 0.0, "states_at_fermi_level_per_eV_per_atom": 0.49, "unenhanced_sommerfeld_coefficient_mJ_per_K2_per_mol_of_atoms": 1.16, "density_g_per_cm3": 7.92, "volume_Å3_per_atom": 20.16, "magnetic_order": "none", "dimensions_of_bonding": 3, "is_polar": false, "nearest_neighbours_Å": {"Y–Rh": 2.95, "Y–Pd": 2.98}, "neighbours": {"Y1": "6 Rh (4 at 2.96 and 2 at 2.98 Å), 2 Pd at 2.98 Å and 6 Y (1 at 3.38, 4 at 3.45 and 1 at 3.47 Å)", "Y2": "7 Rh at 2.95 to 2.99 Å, 1 Pd at 2.99 Å and 6 Y at 3.40 to 3.45 Å", "Rh1": "8 Y (4 at 2.96 and 4 at 2.99 Å), 2 Pd at 3.43 Å and 4 Rh at 3.43 Å", "Rh2": "8 Y (2 at 2.95, 2 at 2.96 and 4 at 2.97 Å) and 6 Rh at 3.43 Å", "Rh3": "8 Y (2 at 2.96, 4 at 2.97 and 2 at 2.98 Å), 2 Pd at 3.43 Å and 4 Rh (2 at 3.43 and 2 at 3.44 Å)", "Pd": "8 Y (4 at 2.98 and 4 at 2.99 Å) and 6 Rh at 3.43 Å"}, "lowest_mixture_of_other_formulas": [{"formula": "YRh", "space_group": "Pm-3m", "share_of_atoms": 0.833, "formation_energy_eV_per_atom": -0.874, "structure_is_from": "the Materials Project"}, {"formula": "YPd", "space_group": "Pnma", "share_of_atoms": 0.167, "formation_energy_eV_per_atom": -0.922, "structure_is_by_analogy": true}], "energy_above_that_mixture_meV_per_atom": 7}, "structure": {"cell": {"a": 4.85, "b": 14.559, "c": 6.854}, "sites": [["Y", "4k", 0, 0, 0.2468], ["Y", "8n", 0, 0.3318, 0.2492], ["Rh", "2b", 0.5, 0, 0], ["Rh", "4i", 0, 0.1666, 0], ["Rh", "4j", 0, 0.1662, 0.5], ["Pd", "2c", 0.5, 0, 0.5]], "relaxed_in": "r²SCAN", "before_relaxation": {"source": "a calculated one from the Alexandria database", "space_group": "Cmmm", "cell": {"a": 4.838, "b": 14.529, "c": 7.014}, "sites": [["Y", "4k", 0, 0, 0.2465], ["Y", "8n", 0, 0.3317, 0.249], ["Rh", "2b", 0.5, 0, 0], ["Rh", "4i", 0, 0.1666, 0], ["Rh", "4j", 0, 0.166, 0.5], ["Pd", "2c", 0.5, 0, 0.5]]}}, "notes_on_the_results": {"notes": ["The relaxed crystal is itself among the listed phases, one from Alexandria.", "No lower state came from starting with parallel or opposed spins. The first, coarse run had moments, which died in the relaxation."]}, "run_times": {"relaxation_and_ground_state": ["The learned potential PET-MAD, first guess at the structure, which DFT may not use (12 atoms): 10 s on 4 vCPUs (AMD EPYC).", "r²SCAN single point, 9 runs (12 atoms): from 14 s (144 k-points, light settings) to 66 s (144 k-points, spin-polarised, light settings) on 4 vCPUs (AMD EPYC), summing to 5.6 min.", "r²SCAN single point, 2 runs: 7 s (12 atoms, 420 k-points) and 26 s (24 atoms, 72 k-points, spin-polarised, light settings) on 16 vCPUs (AMD EPYC).", "r²SCAN relaxation, 3 runs (12 atoms): from 18 s (420 k-points, 4 steps) to 21 s (160 k-points, spin-polarised, 5 steps) on 16 vCPUs (AMD EPYC), summing to 59 s.", "r²SCAN single point with band energies (12 atoms, 192 k-points, bands at 190 k-points): 14 s on 16 vCPUs (AMD EPYC).", "Together these used 51 vCPU-minutes."]}}